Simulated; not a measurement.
{"formula": "Hf2IrGa", "space_group": "P2_1/m", "property": "Bader charges", "method": {"name": "r²SCAN, with Bader's analysis of the density", "program": "our DFT code", "known_error": "In our tests on over 100 crystals, our DFT code's and VASP's mean charges of an element differed by 0.01 e in the median, and by about 0.3 e at most, in perchlorates, where our DFT code's match a calculation with all the electrons."}, "notes": ["A Bader charge is not an oxidation state: in a salt it's usually smaller, and in an alloy it also counts how the atoms share the space.", "Our own script averages the atoms' charges, and gives any maximum of the density on a bond between two like atoms of a non-metal or metalloid to those atoms.", "Electrons between the atoms, as in an electride, count as an atom's unless the density has a maximum there.", "The values leave out spin–orbit coupling."], "values": {"mean_charges_e": {"Hf": 1.66, "Ir": -2.42, "Ga": -0.89}, "mean_basin_volumes_Å3": {"Hf": 14.2, "Ir": 26.2, "Ga": 19.6}}, "structure": {"cell": {"a": 5.433, "b": 4.225, "c": 6.901, "beta": 110.45}, "sites": [["Hf", "2e", 0.1936, 0.25, 0.4349], ["Hf", "2e", 0.2348, 0.25, 0.9165], ["Ir", "2e", 0.6524, 0.25, 0.2936], ["Ga", "2e", 0.6828, 0.25, 0.7838]], "relaxed_in": "r²SCAN", "starting_structure": "a calculated one from the Alexandria database"}, "ground_state": {"method": "r²SCAN", "program": "our DFT code", "energy_above_hull_meV_per_atom": 4, "magnetic_order": "none"}, "run_times": {"this_property": ["Our DFT code, r²SCAN single point with Bader charges (8 atoms, 560 k-points): 18 s on 16 vCPUs (AMD EPYC)."]}}